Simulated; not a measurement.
{"formula": "LaPdSn", "space_group": "P-62m", "property": "shifts of the vibrations at Γ with pressure", "method": {"name": "harmonic modes at Γ, from force constants by perturbation theory in r²SCAN, in cells with 2% less and more volume, with the shape and atoms relaxed", "program": "The DFT code, with our own scripts for the modes and their slopes", "known_error": "In our only test on a metal, Sb, the slope was nearly twice the measured one, while in 14 insulators without moments, half of 62 measured slopes, all under 10 cm⁻¹ per GPa, were met within 0.4."}, "notes": ["A Grüneisen parameter is −d ln ν/d ln V, and a slope is that times the frequency over the bulk modulus, both at zero pressure and 0 K.", "In our tests, two codes' Grüneisen parameters differed by up to 0.15 for lines above 170 cm⁻¹, and mostly by up to 0.4 for those from 90 to 150, and none under 90 was compared. For a line near 90 cm⁻¹ that pressure softens fast, they were −5.9 and −4.4.", "In our tests on 20 non-magnetic metals in r²SCAN, 1.5 times the k-points along each axis changed the highest line's Grüneisen parameter by 3% or less in 18, and by 10 and 14% in the other two.", "The k-points can move a metal's low modes far: in our tests a denser mesh raised one by half in one metal, and made a large imaginary one real in another.", "The values leave out spin–orbit coupling."], "caution": "Some of these results are doubtful; see the notes after them.", "values": {"highest_mode_slope_cm-1_per_GPa": 4.0, "highest_mode_gruneisen_parameter": 2.1, "least_gruneisen_parameter_of_modes_from_50_cm-1": 1.5, "modes": [{"frequency_cm-1": 76, "symmetry": "E′", "allowed_in": "Raman and infrared", "gruneisen_parameter": 2.1, "slope_cm-1_per_GPa": 1.9, "kinetic_energy_and_motion": "Pd 69%, Sn 21%"}, {"frequency_cm-1": 86, "symmetry": "A2″", "allowed_in": "infrared", "gruneisen_parameter": 1.8, "slope_cm-1_per_GPa": 1.8, "kinetic_energy_and_motion": "Pd 79%, Sn 20%"}, {"frequency_cm-1": 87, "symmetry": "A1′", "allowed_in": "Raman", "gruneisen_parameter": 2.2, "slope_cm-1_per_GPa": 2.1, "kinetic_energy_and_motion": "La 79%, Sn 21%"}, {"frequency_cm-1": 87, "symmetry": "E″", "allowed_in": "Raman", "gruneisen_parameter": 2.3, "slope_cm-1_per_GPa": 2.3, "kinetic_energy_and_motion": "La 94%"}, {"frequency_cm-1": 87, "symmetry": "A1″", "allowed_in": "neither Raman nor infrared", "gruneisen_parameter": 2.2, "slope_cm-1_per_GPa": 2.2, "kinetic_energy_and_motion": "Pd 100%"}, {"frequency_cm-1": 88, "symmetry": "A2′", "allowed_in": "neither Raman nor infrared", "gruneisen_parameter": 1.5, "slope_cm-1_per_GPa": 1.5, "kinetic_energy_and_motion": "Sn 70%, La 30%"}, {"frequency_cm-1": 92, "symmetry": "E′", "allowed_in": "Raman and infrared", "gruneisen_parameter": 1.9, "slope_cm-1_per_GPa": 2.1, "kinetic_energy_and_motion": "Pd 75%"}, {"frequency_cm-1": 96, "symmetry": "E′", "allowed_in": "Raman and infrared", "gruneisen_parameter": 2.6, "slope_cm-1_per_GPa": 2.8, "kinetic_energy_and_motion": "La 58%, Pd 39%"}, {"frequency_cm-1": 110, "symmetry": "E′", "allowed_in": "Raman and infrared", "gruneisen_parameter": 2.5, "slope_cm-1_per_GPa": 3.1, "kinetic_energy_and_motion": "Pd 51%, Sn 27%, La 22%"}, {"frequency_cm-1": 115, "symmetry": "A2″", "allowed_in": "infrared", "gruneisen_parameter": 2.6, "slope_cm-1_per_GPa": 3.4, "kinetic_energy_and_motion": "La 56%, Pd 39%"}, {"frequency_cm-1": 119, "symmetry": "E″", "allowed_in": "Raman", "gruneisen_parameter": 1.8, "slope_cm-1_per_GPa": 2.5, "kinetic_energy_and_motion": "Sn 94%"}, {"frequency_cm-1": 132, "symmetry": "E′", "allowed_in": "Raman and infrared", "gruneisen_parameter": 2.3, "slope_cm-1_per_GPa": 3.5, "kinetic_energy_and_motion": "Sn 52%, Pd 24%, La 23%"}, {"frequency_cm-1": 141, "symmetry": "E′", "allowed_in": "Raman and infrared", "gruneisen_parameter": 2.1, "slope_cm-1_per_GPa": 3.5, "kinetic_energy_and_motion": "Sn 52%, La 37%"}, {"frequency_cm-1": 150, "symmetry": "A1′", "allowed_in": "Raman", "gruneisen_parameter": 2.1, "slope_cm-1_per_GPa": 3.7, "kinetic_energy_and_motion": "Sn 79%, La 21%"}, {"frequency_cm-1": 155, "symmetry": "A2′", "allowed_in": "neither Raman nor infrared", "gruneisen_parameter": 1.6, "slope_cm-1_per_GPa": 2.8, "kinetic_energy_and_motion": "La 70%, Sn 30%"}, {"frequency_cm-1": 167, "symmetry": "A2″", "allowed_in": "infrared", "gruneisen_parameter": 2.1, "slope_cm-1_per_GPa": 4.0, "kinetic_energy_and_motion": "Pd 53%, Sn 42%"}], "bulk_modulus_GPa": 87, "percent_change_of_axes_for_1_percent_of_volume": {"a": 0.38, "c": 0.25}}, "structure": {"cell": {"a": 7.7, "c": 4.213}, "sites": [["La", "3f", 0.4152, 0, 0], ["Pd", "1a", 0, 0, 0], ["Pd", "2d", "1/3", "2/3", 0.5], ["Sn", "3g", 0.7536, 0, 0.5]], "relaxed_in": "r²SCAN", "starting_structure": "a calculated one from the Materials Project"}, "ground_state": {"method": "r²SCAN", "program": "dft", "energy_above_hull_meV_per_atom": 0, "magnetic_order": "none"}, "notes_on_the_results": {"notes": ["If it's really a metal, free electrons largely hide the infrared lines.", "A separate calculation of its harmonic spectrum, by frozen waves, found no imaginary mode at its own wavevectors."]}, "run_times": {"this_property": ["r²SCAN relaxation in a fixed cell, 5 runs (9 atoms, 588 k-points): from 14 s (1 step) to 22 s (3 steps) on 16 vCPUs (AMD EPYC), summing to 91 s.", "r²SCAN DFPT Γ-point phonons with their ground state, 3 runs (9 atoms, 588 k-points): 18 to 22 min each on 16 vCPUs (AMD EPYC), summing to 58 min.", "Together these used 16 vCPU-hours."]}}